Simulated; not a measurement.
{"formula": "WAl4", "space_group": "Cm", "property": "surface energy and work function", "of": {"face": "(0 0 1)", "terminations": ["Al, with W at 0.82 Å beneath it as cut", "2 Al, with 2 Al at 0.74 Å beneath it as cut"]}, "method": {"name": "r²SCAN on a slab", "program": "dft", "known_error": "In our r²SCAN tests, work functions were 0.2 eV too low on average and up to 0.7 (37 faces of 16 crystals), and five elements' mean surface energies within 21% of measurement; compounds' are untested."}, "notes": ["The surface stress is rough: in our test on one face of a metal, it went from 0.8 to 1.9 N/m with the mesh and the thickness.", "The cut isn't flat, but goes round some atoms.", "The cut breaks 36.7 Al–Al (2.64 to 3.09 Å), 15.1 W–Al (2.63 to 2.79 Å) and 4.3 W–W (3.32 Å) bonds per nm², for the two new faces together.", "The slab's two sides differ, so its energy and stress are their means, and any pair of numbers is in the order of the terminations.", "The slab is bare and stoichiometric. A learned potential (PET-OMat) chose its cut and starting positions, from which r²SCAN relaxed it, with its middle held. A reconstruction may have been missed, and no other thickness was tried.", "The values leave out spin–orbit coupling."], "structure": {"cell": {"a": 5.242, "b": 17.69, "c": 5.201, "beta": 99.76}, "sites": [["W", "2a", 0, 0, 0], ["W", "4b", 0.1609, 0.3634, 0.6635], ["Al", "2a", 0.4861, 0, 0.8404], ["Al", "2a", 0.8431, 0, 0.4791], ["Al", "4b", 0.1749, 0.1181, 0.7761], ["Al", "4b", 0.2984, 0.234, 0.4131], ["Al", "4b", 0.3167, 0.3753, 0.1874], ["Al", "4b", 0.336, 0.0769, 0.3028], ["Al", "4b", 0.4674, 0.2497, 0.9214]], "relaxed_in": "r²SCAN", "starting_structure": "a calculated one from the Materials Project", "slab": {"atoms": 45, "thickness_A": 15.4, "surface_cell": {"a": 5.24, "b": 9.23, "gamma": 73.5}}}, "values": {"mean_surface_energy_J_per_m2": 1.85, "work_function_eV": [4.3, 4.2], "mean_tensile_surface_stress_averaged_over_directions_N_per_m": 0.9, "outer_atoms_move_out_from_slab_middle_A": [{"Al": -0.32}, {"Al": -0.09}]}, "ground_state": {"method": "r²SCAN", "program": "dft", "energy_above_hull_meV_per_atom": 34, "magnetic_order": "none"}, "notes_on_the_results": {"notes": ["Another cut of this face gives 1.81 J/m², as the mean of its two sides."]}, "run_times": {"this_property": ["The learned potential PET-OMat, first guess at the structure, which DFT may not use (15 atoms): 11 s on 4 vCPUs (AMD EPYC).", "The learned potential PET-OMat, screening and relaxations of candidate slabs, 3 runs (at most 112 atoms): from 78 s (1 face) to 5.9 min (15 faces) on 16 vCPUs (AMD EPYC), summing to 10 min.", "r²SCAN relaxation in a fixed cell, 4 runs (cell with vacuum): from 2.1 min (30 atoms, 49 k-points, 6 steps) to 12 min (45 atoms, 28 k-points, 6 steps) on 16 vCPUs, summing to 27 min.", "r²SCAN single point, 7 runs: from 37 s (15 atoms, 968 k-points) to 2.2 min (45 atoms, 66 k-points, cell with vacuum) on 16 vCPUs, summing to 7.8 min.", "Together these used 12 vCPU-hours.", "These runs were for 4 cuts of its faces together."]}}